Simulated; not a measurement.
{"formula": "Sr2AuGa5", "space_group": "Cmcm", "property": "relaxed structure and formation energy", "method": {"name": "r²SCAN", "program": "dft", "known_error": "On alloys and other crystals with few anions or none in our tests, it missed measured formation enthalpies by 0.05 eV per atom and volumes by 1.5% on average. Its competing phases and elements may have used any of our builds. Put on one zero, their energies agreed within 0.13 meV per atom in nine of ten, but about one magnetic run in fifty ended in another state."}, "notes": ["A learned potential took the relaxation's first steps, and DFT finished it. No distortion of lower symmetry was looked for, except any that an order of spins or orbitals brings, so the crystal may be unstable against one.", "The values with spin–orbit coupling rest on a further run, with no atom moved. All the others leave it out.", "The hull is built from a list of measured and predicted phases of these elements, in the same method. Most of those were relaxed by a learned potential and then loosely by DFT, which in a few left the potential's cell as it was.", "In our tests the cohesive energies of 22 transition metals missed by 0.4 eV per atom on average, and a compound carries its elements' errors in proportion.", "The states at the Fermi level are averaged over about 0.1 eV.", "A label such as Sr1 counts that element's sites, in the structure's order.", "The formation energy is relative to fcc Sr (ferromagnetic in r²SCAN, unlike the real metal; the moments lower that metal by about 8 meV per Sr atom), fcc Au and α-Ga.", "Our list of phases has no other structure of this formula, so none was compared."], "values": {"formation_energy_eV_per_atom": -0.551, "energy_above_hull_meV_per_atom": 45, "cohesive_energy_eV_per_atom": 3.2, "band_gap_eV": 0.0, "states_at_fermi_level_per_eV_per_atom": 0.36, "unenhanced_sommerfeld_coefficient_mJ_per_K2_per_mol_of_atoms": 0.84, "density_g_per_cm3": 6.74, "volume_Å3_per_atom": 22.19, "magnetic_order": "none", "formation_energy_with_spin_orbit_eV_per_atom": -0.556, "band_gap_with_spin_orbit_eV": 0.0, "states_at_fermi_level_with_spin_orbit_per_eV_per_atom": 0.36, "dimensions_of_bonding": 3, "is_polar": false, "nearest_neighbours_Å": {"Au–Ga": 2.58, "Ga–Ga": 2.59, "Sr–Ga": 3.22, "Sr–Au": 3.3}, "neighbours": {"Sr1": "4 Au at 3.37 Å and 10 Ga (4 at 3.39, 2 at 3.40 and 4 at 3.55 Å)", "Sr2": "13 Ga at 3.22 to 3.65 Å and 2 Au at 3.30 Å", "Au": "3 Ga (1 at 2.58 and 2 at 2.64 Å) and 6 Sr (2 at 3.30 and 4 at 3.37 Å)", "Ga1": "1 Au at 2.58 Å, 6 Ga (2 at 2.68 and 4 at 3.09 Å) and 5 Sr (4 at 3.55 and 1 at 3.65 Å)", "Ga2": "6 Ga (3 at 2.59 to 2.62 and 3 at 2.99 to 3.09 Å) and 4 Sr (2 at 3.22, 1 at 3.33 and 1 at 3.40 Å)", "Ga3": "4 Ga (2 at 2.59, 1 at 2.68 and 1 at 2.99 Å), 1 Au at 2.64 Å and 5 Sr (2 at 3.23, 2 at 3.39 and 1 at 3.60 Å)"}, "lowest_mixture_of_other_formulas": [{"formula": "SrAuGa3", "space_group": "Cmcm", "share_of_atoms": 0.625, "formation_energy_eV_per_atom": -0.593, "structure_is_by_analogy": true}, {"formula": "SrGa2", "space_group": "P6/mmm", "share_of_atoms": 0.375, "formation_energy_eV_per_atom": -0.602, "structure_is_from": "the Materials Project"}], "energy_above_that_mixture_meV_per_atom": 45}, "structure": {"cell": {"a": 4.424, "b": 17.353, "c": 9.25}, "sites": [["Sr", "4a", 0, 0, 0], ["Sr", "4c", 0, 0.2014, 0.25], ["Au", "4c", 0, 0.5602, 0.25], ["Ga", "4c", 0, 0.4116, 0.25], ["Ga", "8f", 0, 0.187, 0.6085], ["Ga", "8f", 0, 0.352, 0.5168]], "relaxed_in": "r²SCAN", "before_relaxation": {"source": "a calculated one from the Alexandria database", "space_group": "Cmcm", "cell": {"a": 4.446, "b": 17.49, "c": 9.43}, "sites": [["Sr", "4a", 0, 0, 0], ["Sr", "4c", 0, 0.2005, 0.25], ["Au", "4c", 0, 0.5586, 0.25], ["Ga", "4c", 0, 0.4089, 0.25], ["Ga", "8f", 0, 0.1896, 0.6075], ["Ga", "8f", 0, 0.3521, 0.5196]]}}, "notes_on_the_results": {"notes": ["The relaxed crystal is itself among the listed phases, one from Alexandria.", "No moments survive from a start with parallel spins."]}, "run_times": {"relaxation_and_ground_state": ["The learned potential PET-MAD, first guess at the structure, which DFT may not use (16 atoms): 11 s on 4 vCPUs (Intel Xeon).", "r²SCAN single point, 2 runs (16 atoms): 21 s (24 k-points, spin-polarised) and 21 s (120 k-points, light settings) on 4 vCPUs (AMD EPYC).", "r²SCAN single point, 2 runs (16 atoms): 12 s (120 k-points, spin-polarised, light settings) and 15 s (270 k-points) on 16 vCPUs (AMD EPYC).", "r²SCAN relaxation (16 atoms, 108 k-points, 6 steps): 18 s on 16 vCPUs (AMD EPYC).", "r²SCAN single point with band energies (16 atoms, 144 k-points, bands at 142 k-points): 25 s on 16 vCPUs (AMD EPYC).", "r²SCAN single point with density of states (16 atoms, 80 k-points, 640-point k-mesh for the density of states): 18 s on 16 vCPUs (AMD EPYC).", "r²SCAN+SOC single point with density of states (16 atoms, 80 k-points, 640-point k-mesh for the density of states): 81 s on 16 vCPUs (AMD EPYC).", "Together these used 49 vCPU-minutes."]}}